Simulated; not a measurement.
{"material": "amorphous SiO₂/largely crystalline HfO₂ with an oxide layer of 50% Ge and 50% V, at 3.6×10¹⁴ cations/cm²", "family": "thinner and thicker dipole layers between amorphous silica and largely crystalline hafnia", "design": {"dopant": "V", "codopant": "Ge", "share": 50, "cations": 4}, "added_cations_1e14_per_cm2": {"Ge": 1.81, "V": 1.81}, "method": "Learned potentials made this structure. NEP89 quenched the two films, and PET-MAD relaxed them, and then, with every mass set to 25 u, melted the middle of the stack at 5000 K, held it at 3200 K for 4.5 ps, cooled it to 1400 K in 9 ps and then to 100 K, and relaxed it. r²SCAN at 500 eV (PAW, Γ point, dipole correction) then relaxed it for up to 12 steps, towards 0.12 eV/Å. Atoms tagged 0 stayed where the potentials put them, and those tagged 2 moved as one body. The undoped stacks' and crystalline oxides' values were calculated beforehand in the DFT code, with the same PAW files. A threshold shift is the vacuum step of a blank, which is the same stack with a layer of HfO₂, less this stack's. The blank's layer has as many cations as this one. What HSE06 adds to the blank is taken from a blank with eight. No cell was tested for whether bonds still join the silica to the hafnia.", "check_against_measurements": "At this dose the method failed its check. With La, Al and Y, mean shifts from the blank were 0.165 V off, where predicting no shift gives 0.166, though the three came out in the measured order. From the stack with no layer, which wasn't the check's zero, they were 0.05 V off. The measured values were interpolated or scaled from other doses, and the other elements and quantities are unchecked at this one. No measured shift was compared for Ge. No measured shift was compared for V.", "limits": "There is no silicon channel, gate metal or fixed charge, and the layer was put at the interface by hand. The potentials have no explicit long-range electrostatics. PET-MAD's energies favour large dipoles more than r²SCAN's do, so it probably exaggerates differences between layers. The slab's free faces can set its gap. The melt's height is fixed by an assumed volume for each oxide, which the added thickness mostly repeats.", "note": "This is one small glass. Its step scatters from glass to glass by 0.6 to 1.2 V, depending on the layer, so only the mean of many is a prediction. A state's shares are as the DFT code divides it among the atoms, and another division would give other shares.", "zero_of_the_shifts": "The blank only adds HfO₂ to HfO₂, which should shift nothing, yet its vacuum step lies 0.21 ± 0.05 V from that of the stack with no layer, for an unknown cause. So the zero of these shifts is unsure by about that much, and those from the blank were mostly more negative than the measured ones. This layer's mean shift is negative from the blank and positive from the stack with no layer, so the calculation doesn't show which way it moves a threshold.", "threshold_shift_of_all_cells_V": {"mean": -0.14, "standard_error": 0.072, "cells": 121, "mean_from_the_stack_with_no_layer": 0.063}, "r2SCAN": {"vacuum_step_hafnia_less_silica_eV": -1.774, "slab_gap_eV": 2.849, "highest_filled_state_shares": {"Si": 0.01, "O": 0.95, "Hf": 0.04, "Ge": 0.0, "V": 0.0}, "lowest_empty_state_shares": {"Si": 0.02, "O": 0.28, "Hf": 0.0, "Ge": 0.0, "V": 0.7}, "threshold_shift_V": -0.39, "largest_force_left_eV_per_angstrom": 0.119, "dopants": {"Ge": {"effective_coordination_number": 4.36, "oxygen_bond_angstrom": 1.781, "share_of_its_oxygens_on_Si": 0.25, "share_of_its_oxygens_on_Hf": 0.62}, "V": {"effective_coordination_number": 3.82, "oxygen_bond_angstrom": 1.715, "share_of_its_oxygens_on_Si": 0.5, "share_of_its_oxygens_on_Hf": 0.25}}, "Si_O_Si_bridges": 43, "oxygens_on_one_Si": 10, "O_O_bonds": 0}, "structure_from_the_learned_potentials": {"cell_angstrom": [10.5, 10.5, 28.0], "elements": "Si Si O O Si O Si O O O O O Si O O O Si O O O O Si O O Si O O O O O Si O O O O O O Si O O Si O O O Si O O O O O O Si O Si O O O Si O Si Si O Si Si Si Si Si O Si O Si O O O O Hf O Hf O O Hf O O Hf Hf Hf O Hf Hf O Hf O O O O O O O O Hf Hf O O O Hf Hf O Hf O O O O O Hf O O Hf Hf O O O Hf O O O O O Hf O O O Hf Hf O O O O Hf Hf Hf O O O O O O Ge O O O Ge O O O V O V", "tags": "1110110010101001010011110011100110001110111001110010000001111010000001102221222211111211211112222121222122122211211222111121112111222122112121211111111111111", "positions_angstrom": [[9.946, 8.682, 11.055], [8.608, 6.737, 12.547], [9.716, 7.464, 9.997], [8.092, 8.083, 7.755], [0.215, 2.836, 9.064], [9.484, 9.898, 10.104], [3.524, 4.917, 7.78], [3.116, 3.634, 6.836], [3.252, 9.082, 10.795], [4.098, 6.416, 5.288], [4.056, 3.523, 11.443], [0.769, 2.7, 5.859], [2.4, 9.275, 12.192], [2.774, 8.664, 6.258], [2.64, 6.227, 7.421], [7.92, 1.5, 9.322], [5.498, 5.743, 5.921], [8.298, 4.035, 10.886], [1.29, 6.825, 5.333], [4.812, 10.078, 5.852], [5.6, 10.098, 10.264], [4.331, 4.945, 10.718], [9.95, 5.841, 12.184], [3.406, 1.108, 10.423], [6.309, 0.128, 6.047], [5.06, 5.32, 7.427], [6.063, 9.577, 12.85], [4.017, 6.076, 11.824], [3.404, 4.839, 9.387], [6.863, 2.955, 7.49], [2.055, 2.389, 6.815], [5.399, 2.269, 9.45], [2.773, 8.013, 13.126], [10.346, 6.828, 7.674], [1.585, 2.335, 8.374], [8.13, 5.674, 8.768], [2.693, 0.156, 13.006], [6.316, 0.141, 11.659], [5.503, 1.502, 12.014], [6.619, 6.899, 5.864], [8.887, 0.852, 10.38], [10.178, 1.84, 10.241], [9.029, 8.293, 12.359], [3.594, 10.123, 8.288], [2.75, 7.057, 6.027], [7.512, 6.444, 11.38], [5.855, 4.991, 10.153], [4.88, 0.165, 15.057], [6.418, 1.572, 5.287], [9.166, 7.465, 5.433], [7.891, 0.564, 11.64], [3.431, 10.082, 6.681], [10.021, 4.987, 5.922], [7.791, 7.989, 6.147], [2.642, 0.963, 6.317], [6.151, 4.342, 5.313], [6.517, 0.387, 7.632], [3.43, 6.548, 13.293], [0.872, 9.069, 11.671], [3.967, 10.178, 9.87], [4.57, 2.137, 10.851], [9.66, 3.036, 7.842], [7.428, 5.282, 10.24], [9.029, 7.041, 8.594], [10.364, 6.546, 6.063], [6.956, 3.012, 5.857], [6.589, 1.735, 8.517], [8.534, 3.008, 5.46], [9.867, 3.431, 6.268], [0.096, 3.254, 12.431], [6.222, 9.927, 14.422], [7.341, 9.453, 5.594], [5.991, 7.282, 22.706], [8.383, 9.031, 20.699], [3.183, 0.281, 22.654], [5.357, 3.625, 16.071], [5.662, 2.032, 20.896], [9.8, 0.278, 21.185], [5.99, 0.282, 22.707], [3.134, 9.032, 20.697], [0.456, 5.583, 18.05], [4.538, 6.671, 14.468], [9.931, 4.484, 14.604], [2.722, 2.299, 18.596], [3.087, 1.327, 14.608], [7.134, 9.031, 22.284], [0.833, 1.858, 18.11], [8.907, 2.308, 18.562], [4.549, 7.282, 21.18], [1.892, 4.212, 18.542], [3.037, 8.72, 18.606], [1.777, 0.372, 15.709], [6.346, 1.864, 16.624], [5.662, 5.531, 20.894], [3.133, 2.033, 20.698], [0.741, 0.278, 22.71], [3.133, 5.535, 20.698], [4.453, 2.986, 14.558], [8.431, 3.782, 22.659], [7.919, 5.578, 18.52], [1.886, 5.528, 22.285], [5.99, 3.782, 22.708], [0.411, 9.03, 20.897], [4.326, 8.774, 17.024], [7.136, 5.531, 22.285], [1.886, 2.029, 22.285], [9.162, 5.459, 16.882], [7.135, 2.03, 22.285], [0.741, 3.779, 22.713], [3.182, 3.781, 22.653], [4.327, 3.678, 19.107], [4.392, 5.336, 16.83], [8.383, 2.032, 20.7], [5.506, 7.14, 16.162], [1.381, 9.582, 18.228], [3.183, 7.282, 22.656], [9.798, 7.279, 21.185], [4.55, 3.782, 21.181], [3.952, 0.27, 18.911], [9.802, 4.045, 19.064], [6.73, 5.424, 16.085], [3.516, 5.47, 18.601], [0.411, 5.529, 20.898], [1.754, 2.958, 14.767], [1.296, 5.281, 16.216], [9.554, 6.994, 18.985], [0.41, 2.03, 20.9], [5.11, 0.236, 17.219], [1.963, 6.891, 18.35], [9.365, 0.317, 19.04], [0.742, 7.279, 22.71], [1.887, 9.028, 22.284], [9.799, 3.779, 21.186], [3.836, 2.052, 16.923], [8.432, 7.282, 22.659], [8.432, 0.28, 22.657], [7.005, 7.282, 17.976], [8.285, 8.977, 18.41], [4.55, 0.283, 21.182], [0.33, 0.176, 17.041], [5.661, 9.032, 20.894], [6.752, 10.173, 18.097], [8.383, 5.533, 20.7], [7.391, 3.637, 18.335], [9.163, 1.734, 16.578], [2.202, 5.502, 13.665], [7.754, 1.804, 15.555], [0.448, 4.241, 9.87], [8.089, 6.329, 14.017], [7.512, 0.46, 14.507], [8.349, 5.077, 15.261], [9.379, 9.273, 16.86], [7.48, 3.438, 14.941], [4.413, 7.206, 19.143], [10.011, 4.285, 11.382], [6.495, 8.629, 15.313], [1.162, 4.524, 14.713]]}, "structure_after_r2SCAN": {"cell_angstrom": [10.5, 10.5, 28.0], "elements": "Si Si O O Si O Si O O O O O Si O O O Si O O O O Si O O Si O O O O O Si O O O O O O Si O O Si O O O Si O O O O O O Si O Si O O O Si O Si Si O Si Si Si Si Si O Si O Si O O O O Hf O Hf O O Hf O O Hf Hf Hf O Hf Hf O Hf O O O O O O O O Hf Hf O O O Hf Hf O Hf O O O O O Hf O O Hf Hf O O O Hf O O O O O Hf O O O Hf Hf O O O O Hf Hf Hf O O O O O O Ge O O O Ge O O O V O V", "tags": "1110110010101001010011110011100110001110111001110010000001111010000001102221222211111211211112222121222122122211211222111121112111222122112121211111111111111", "positions_angstrom": [[9.923, 8.668, 11.034], [8.66, 6.677, 12.526], [9.692, 7.449, 9.995], [8.092, 8.083, 7.755], [0.208, 2.815, 9.054], [9.476, 9.887, 10.072], [3.524, 4.917, 7.78], [3.116, 3.634, 6.836], [3.267, 8.931, 10.731], [4.098, 6.416, 5.288], [4.086, 3.422, 11.437], [0.769, 2.7, 5.859], [2.392, 9.082, 12.115], [2.774, 8.664, 6.258], [2.64, 6.227, 7.421], [7.907, 1.518, 9.348], [5.498, 5.743, 5.921], [8.374, 4.016, 10.9], [1.29, 6.825, 5.333], [4.812, 10.078, 5.852], [5.598, 10.019, 10.197], [4.361, 4.831, 10.692], [10.028, 5.821, 12.113], [3.399, 0.999, 10.451], [6.309, 0.128, 6.047], [5.06, 5.32, 7.427], [5.956, 9.32, 12.684], [3.992, 5.952, 11.781], [3.42, 4.765, 9.375], [6.863, 2.955, 7.49], [2.055, 2.389, 6.815], [5.376, 2.208, 9.449], [2.616, 7.77, 13.027], [10.346, 6.828, 7.674], [1.585, 2.335, 8.374], [8.13, 5.674, 8.768], [2.733, -0.078, 12.946], [6.295, -0.004, 11.62], [5.506, 1.361, 12.01], [6.619, 6.899, 5.864], [8.866, 0.829, 10.385], [10.154, 1.848, 10.257], [9.043, 8.247, 12.357], [3.594, 10.123, 8.288], [2.75, 7.057, 6.027], [7.538, 6.394, 11.384], [5.898, 4.9, 10.163], [4.721, -0.303, 14.969], [6.418, 1.572, 5.287], [9.166, 7.465, 5.433], [7.866, 0.453, 11.627], [3.431, 10.082, 6.681], [10.021, 4.987, 5.922], [7.791, 7.989, 6.147], [2.642, 0.963, 6.317], [6.151, 4.342, 5.313], [6.517, 0.387, 7.632], [3.256, 6.301, 13.203], [0.866, 9.03, 11.581], [3.962, 10.085, 9.86], [4.571, 2.022, 10.861], [9.66, 3.036, 7.842], [7.462, 5.236, 10.241], [9.029, 7.041, 8.594], [10.364, 6.546, 6.063], [6.956, 3.012, 5.857], [6.589, 1.735, 8.517], [8.534, 3.008, 5.46], [9.867, 3.431, 6.268], [0.397, 3.288, 12.348], [6.05, 9.503, 14.289], [7.341, 9.453, 5.594], [5.766, 6.701, 22.577], [8.158, 8.45, 20.57], [2.958, -0.3, 22.524], [5.443, 3.298, 15.98], [5.437, 1.451, 20.766], [9.575, -0.303, 21.055], [5.766, -0.299, 22.577], [2.909, 8.452, 20.567], [0.278, 5.075, 17.816], [4.257, 6.341, 14.46], [9.716, 4.004, 14.37], [2.441, 1.722, 18.463], [2.935, 0.959, 14.643], [6.91, 8.45, 22.154], [0.5, 1.357, 17.996], [8.797, 1.738, 18.421], [4.324, 6.701, 21.05], [1.692, 3.667, 18.233], [2.862, 8.19, 18.482], [1.381, -0.022, 15.403], [6.121, 1.381, 16.528], [5.437, 4.95, 20.765], [2.908, 1.452, 20.568], [0.516, -0.303, 22.58], [2.908, 4.954, 20.568], [4.321, 2.593, 14.667], [8.206, 3.201, 22.529], [7.778, 5.03, 18.442], [1.662, 4.948, 22.155], [5.766, 3.202, 22.579], [0.187, 8.449, 20.767], [4.156, 8.287, 16.914], [6.911, 4.95, 22.155], [1.661, 1.448, 22.155], [8.965, 4.986, 16.731], [6.911, 1.449, 22.155], [0.516, 3.198, 22.583], [2.957, 3.2, 22.523], [4.062, 3.082, 18.955], [4.411, 4.886, 16.824], [8.158, 1.452, 20.571], [5.355, 6.73, 16.064], [1.318, 9.209, 18.021], [2.958, 6.701, 22.526], [9.574, 6.698, 21.055], [4.325, 3.201, 21.051], [3.868, -0.324, 18.88], [9.59, 3.538, 18.921], [6.568, 5.077, 15.624], [3.318, 4.915, 18.468], [0.186, 4.948, 20.768], [1.65, 2.64, 14.638], [1.047, 4.922, 15.941], [9.385, 6.446, 18.872], [0.186, 1.449, 20.77], [4.936, -0.285, 17.128], [1.778, 6.369, 18.191], [9.177, -0.263, 18.914], [0.518, 6.698, 22.58], [1.663, 8.447, 22.154], [9.574, 3.198, 21.056], [3.406, 1.221, 16.818], [8.207, 6.701, 22.53], [8.207, -0.301, 22.528], [6.851, 6.707, 17.831], [8.132, 8.418, 18.27], [4.326, -0.298, 21.052], [0.108, -0.352, 16.83], [5.436, 8.451, 20.764], [6.619, 9.606, 17.913], [8.158, 4.952, 20.57], [7.23, 3.154, 18.052], [8.952, 1.167, 16.47], [2.054, 5.208, 13.472], [7.546, 1.33, 15.469], [0.446, 4.256, 9.804], [8.232, 6.18, 13.987], [7.354, 0.006, 14.412], [8.26, 4.743, 15.065], [9.245, 8.673, 16.727], [7.362, 2.981, 14.899], [4.211, 6.648, 19.021], [10.108, 4.266, 11.348], [6.33, 8.169, 15.124], [0.987, 4.149, 14.422]]}, "run_times": ["melt and quench of 2 cells with the learned potential PET-MAD, 64 runs (157 atoms): 1,964 to 4,456 s each on 4 vCPUs (AMD EPYC, Intel Xeon).", "r²SCAN relaxation, 128 runs (157 atoms): 90 to 927 s each on 16 vCPUs (AMD EPYC, Intel Xeon).", "HSE06 single point, 4 runs (157 atoms): 409 to 701 s each on 16 vCPUs (AMD EPYC)."]}